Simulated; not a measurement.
{"material": "amorphous Hf₀.₉Al₀.₁O₁.₁₉N₀.₅₁ on monolayer MoS₂", "family": "amorphous insulators on monolayer channels", "design": {"channel": "MoS2", "host": "Hf", "guest": "Al", "share": 0.1, "nitrogen": 0.3}, "what": "one periodic stack of amorphous Hf₀.₉Al₀.₁O₁.₁₉N₀.₅₁ and monolayer MoS₂, with two interfaces", "formula": "Al4Hf37Mo12H8N22O51S24", "method": "A stack is periodic, with one perfect trigonal prismatic sheet of 12 formula units between the two faces of a film of the insulator. The film was melted and quenched alone by the learned potential PET-MAD, with every mass set to 25 u, and four hydrogens on each face, which extra anions balance (two H₂O in an oxide). Restraints kept it within 21 Å, the anions apart, and each hydrogen on an anion near its face. That potential, with D3's dispersion, laid the sheet on the film and set the stack's height. Then r²SCAN+rVV10 relaxed its atoms for up to about eight steps at Γ, and r²SCAN at one other k-point lined up the sheet and the film's middle by the potentials at their atoms. The insulator's edges are medians over 6 cells of the glass alone, which PET-MAD quenched and r²SCAN relaxed. They are from PBE0 with 1/ε∞ of exact exchange, in one snapshot of PET-MAD's zero-point and 300 K vibrations. The sheet is cut from the 2H crystal, as r²SCAN+rVV10 relaxes that. Its edges are the free sheet's in HSE06, each moved as spin–orbit coupling moves r²SCAN's. The code is our DFT code, but for the crystal, the spin–orbit shifts and the glass's ε∞, which are VASP's.", "check_against_measurements": {"summary": "This method failed its check, against 20 barriers for holes by photoemission on MoS₂ and WS₂ of one or more layers. A change of insulator was 1.31 eV off (root mean square), where 0.5 was allowed and predicting no change gives 1.28. The values were 1.0 eV off, and the worst, one each of TiO₂ and ZnO, 2.5 eV. Three changes of channel on silica were 0.95 eV off, against 0.57. Six conduction edges by internal photoemission were from 0.4 eV too low to 1.4 eV too high. These figures are from before hydrogen was tethered to the anions in the melt. The channel's gap, which the barrier for electrons subtracts, is unchecked, as are the density, the permittivity and the bonds.", "properties": {}}, "caveats": ["The barriers rest on the dipoles of the film's faces, which the potential and the assumed amount of hydrogen set, and the standard errors leave that out. The potential feels no long-range field, and nothing keeps a film unpolarised. So a stack's barriers are for the film's middle, between faces whose own can differ by 2 eV. An insulator that is grown on a sheet may meet it quite differently, and its screening of the sheet's gap isn't included.", "A stack has a gap if r²SCAN gives it over 0.3 eV at its one k-point. The others are averaged in, and the mean is unsound if they are the majority.", "By our own rule, a cell is partly crystallised if its cations' strongest Bragg peak is over half a perfect crystal's. Glassy ones have 0.15 to 0.4 of it, and some lie between.", "The hybrid's gaps of these glasses can miss those of real films by about 2 eV either way. Silica's is 9.9 eV against a measured 8.9 (Afanas'ev and Stesmans, 2000).", "The quick quench leaves defects in some films, such as molecules of water, or silicon with under four anions."], "against_photoemission": "This very pair wasn't compared. In the check's HfO₂ on multilayer MoS₂, the barrier for holes is 0.19 eV above the median of 2 series of measurements (whose values span 0.2 eV). Nitrogen moves the valence edge, and this design may miss by another amount.", "this_stack": {"electron_barrier_ev": 1.565, "hole_barrier_ev": 0.728, "r2scan_gap_at_one_k_point_ev": 1.809}, "mean_of_all_stacks": {"electron_barrier_ev": 1.854, "hole_barrier_ev": 0.437, "percent_with_a_gap": 100.0}, "partly_crystallised": false, "strongest_bragg_peak_of_the_cations": 0.203, "closest_pair_across_without_hydrogen": {"atoms": "S–O", "angstrom": 2.81}, "hydrogens_on_no_anion": 0, "oxygens_with_two_or_more_hydrogens": 0, "quench_ps": 14.4, "structure_from_learned_potential": {"lattice_angstrom": [[11.0, 0.0, 0.0], [-5.5, 9.526, 0.0], [0.0, 0.0, 22.786]], "sites_fractional": [["Mo", 0.1678, 0.6535, 0.0619], ["S", 0.8339, 0.3189, 0.994], ["S", 0.8347, 0.3207, 0.1309], ["Mo", 0.3349, 0.9887, 0.0632], ["S", 0.0011, 0.6533, 0.9936], ["S", 0.9992, 0.652, 0.1292], ["Mo", 0.166, 0.1533, 0.0626], ["S", 0.8333, 0.8204, 0.9936], ["S", 0.8344, 0.8214, 0.1303], ["Mo", 0.3325, 0.4861, 0.063], ["S", 0.0007, 0.1536, 0.9938], ["S", 1.0, 0.1537, 0.1307], ["Mo", 0.5021, 0.8213, 0.0634], ["S", 0.1668, 0.4858, 0.9943], ["S", 0.1661, 0.4872, 0.1309], ["Mo", 0.4996, 0.3192, 0.0632], ["S", 0.1686, 0.9878, 0.9943], ["S", 0.1663, 0.9875, 0.1307], ["Mo", 0.6668, 0.6539, 0.0629], ["S", 0.3328, 0.3197, 0.9946], ["S", 0.3326, 0.3198, 0.1313], ["Mo", 0.8344, 0.988, 0.0622], ["S", 0.4991, 0.653, 0.9957], ["S", 0.4997, 0.6529, 0.131], ["Mo", 0.6677, 0.1543, 0.063], ["S", 0.3376, 0.8241, 0.9952], ["S", 0.3341, 0.8204, 0.1308], ["Mo", 0.834, 0.4853, 0.0622], ["S", 0.5015, 0.1548, 0.9949], ["S", 0.5013, 0.1542, 0.1317], ["Mo", 0.0006, 0.8205, 0.0619], ["S", 0.6674, 0.4863, 0.9958], ["S", 0.6669, 0.4863, 0.1307], ["Mo", 0.0004, 0.3193, 0.0624], ["S", 0.6672, 0.9886, 0.9948], ["S", 0.6689, 0.9889, 0.1306], ["O", 0.1814, 0.7642, 0.6445], ["N", 0.5827, 0.8094, 0.8671], ["N", 0.0237, 0.7554, 0.4599], ["Hf", 0.3179, 0.178, 0.367], ["Hf", 0.9065, 0.1114, 0.693], ["N", 0.0305, 0.3326, 0.5382], ["O", 0.3445, 0.5294, 0.7988], ["Hf", 0.9424, 0.5626, 0.4138], ["N", 0.4269, 0.2061, 0.5959], ["O", 0.6625, 0.5485, 0.5922], ["N", 0.3637, 0.5544, 0.5496], ["Hf", 0.0325, 0.8723, 0.3884], ["O", 0.2828, 0.2249, 0.7748], ["N", 0.4317, 0.1239, 0.4287], ["O", 0.1311, 0.7956, 0.2347], ["N", 0.062, 0.3361, 0.8502], ["Al", 0.1979, 0.8133, 0.4864], ["Hf", 0.2073, 0.7734, 0.3057], ["Hf", 0.3774, 0.6775, 0.4695], ["Hf", 0.5565, 0.6142, 0.8148], ["O", 0.4926, 0.1845, 0.7597], ["O", 0.8797, 0.5131, 0.589], ["Hf", 0.477, 0.7138, 0.3247], ["O", 0.5679, 0.3553, 0.496], ["Hf", 0.3194, 0.6974, 0.6043], ["O", 0.7413, 0.1584, 0.8009], ["O", 0.8597, 0.6907, 0.6788], ["N", 0.7304, 0.2138, 0.572], ["O", 0.1533, 0.4823, 0.6354], ["N", 0.9987, 0.6977, 0.3375], ["Hf", 0.2924, 0.0407, 0.795], ["O", 0.2285, 0.6961, 0.5287], ["Al", 0.9666, 0.7667, 0.2626], ["Hf", 0.2052, 0.3538, 0.5779], ["O", 0.3257, 0.821, 0.436], ["Hf", 0.9841, 0.094, 0.3353], ["O", 0.4294, 0.8795, 0.314], ["O", 0.3713, 0.0112, 0.8684], ["O", 0.7333, 0.5459, 0.4082], ["O", 0.7936, 0.411, 0.7733], ["Hf", 0.1025, 0.1876, 0.8135], ["O", 0.8525, 0.1399, 0.2973], ["O", 0.0528, 0.9044, 0.5961], ["Hf", 0.8886, 0.7, 0.5946], ["O", 0.2843, 0.0584, 0.693], ["O", 0.1123, 0.5443, 0.4178], ["O", 0.5499, 0.8393, 0.5194], ["Hf", 0.5149, 0.4928, 0.4106], ["O", 0.5286, 0.4945, 0.8806], ["Hf", 0.1744, 0.4438, 0.3627], ["N", 0.6055, 0.7972, 0.2552], ["O", 0.5844, 0.6503, 0.4738], ["Hf", 0.529, 0.8449, 0.7137], ["Hf", 0.6379, 0.3441, 0.5779], ["Hf", 0.252, 0.4699, 0.7166], ["N", 0.1107, 0.8472, 0.7706], ["Hf", 0.3594, 0.1855, 0.5029], ["O", 0.056, 0.1755, 0.6305], ["O", 0.6615, 0.0401, 0.6852], ["N", 0.8779, 0.2876, 0.6919], ["O", 0.0839, 0.2866, 0.7373], ["Hf", 0.2764, 0.9773, 0.6141], ["O", 0.2452, 0.9579, 0.3485], ["Hf", 0.6532, 0.9994, 0.5829], ["Hf", 0.954, 0.3619, 0.7802], ["O", 0.8579, 0.9022, 0.392], ["N", 0.5227, 0.3406, 0.3475], ["Al", 0.199, 0.5211, 0.8404], ["N", 0.1891, 0.2692, 0.3182], ["O", 0.1106, 0.023, 0.8514], ["O", 0.8264, 0.3937, 0.4694], ["Hf", 0.4806, 0.9817, 0.3916], ["Hf", 0.1961, 0.7439, 0.7334], ["O", 0.6392, 0.3549, 0.6741], ["Hf", 0.9556, 0.8664, 0.8024], ["N", 0.1198, 0.5495, 0.7675], ["N", 0.3936, 0.8753, 0.7709], ["Hf", 0.4082, 0.8558, 0.8595], ["O", 0.5567, 0.8322, 0.4033], ["N", 0.6863, 0.1373, 0.4068], ["O", 0.2557, 0.6742, 0.8789], ["O", 0.5887, 0.6109, 0.3355], ["Hf", 0.9725, 0.0271, 0.5634], ["O", 0.8116, 0.981, 0.6228], ["O", 0.1761, 0.1764, 0.534], ["Hf", 0.7233, 0.8641, 0.4566], ["Hf", 0.4164, 0.2712, 0.6942], ["O", 0.9767, 0.2626, 0.3961], ["N", 0.8219, 0.0392, 0.5074], ["Al", 0.8201, 0.2352, 0.3486], ["N", 0.3617, 0.5524, 0.3996], ["O", 0.2693, 0.9749, 0.5235], ["O", 0.3418, 0.3094, 0.4377], ["O", 0.2513, 0.6041, 0.3032], ["O", 0.6269, 0.7746, 0.7546], ["N", 0.809, 0.3945, 0.345], ["O", 0.1195, 0.0796, 0.4036], ["O", 0.3418, 0.675, 0.6938], ["O", 0.8007, 0.6303, 0.2469], ["O", 0.3282, 0.3833, 0.6596], ["O", 0.7762, 0.6696, 0.8049], ["Hf", 0.6413, 0.3017, 0.4171], ["N", 0.0022, 0.9445, 0.2865], ["Hf", 0.6709, 0.213, 0.7254], ["O", 0.4352, 0.9241, 0.6096], ["Hf", 0.8756, 0.2383, 0.478], ["O", 0.5411, 0.4795, 0.7443], ["Hf", 0.7172, 0.512, 0.317], ["Hf", 0.5793, 0.6605, 0.5646], ["O", 0.546, 0.7714, 0.6273], ["N", 0.9344, 0.0224, 0.7675], ["O", 0.8044, 0.7999, 0.5422], ["Hf", 0.9356, 0.3728, 0.6074], ["Hf", 0.7421, 0.5406, 0.7345], ["H", 0.0938, 0.0036, 0.2637], ["H", 0.6747, 0.7667, 0.2428], ["H", 0.2172, 0.2978, 0.2754], ["H", 0.6241, 0.8842, 0.2328], ["H", 0.7085, 0.1738, 0.8379], ["H", 0.5621, 0.4593, 0.9113], ["H", 0.6741, 0.8912, 0.8513], ["H", 0.6004, 0.8001, 0.9105]]}, "structure_after_r2scan": {"lattice_angstrom": [[11.0, 0.0, 0.0], [-5.5, 9.526, 0.0], [0.0, 0.0, 22.786]], "sites_fractional": [["Mo", 0.2238, 0.651, 0.0605], ["S", 0.8899, 0.3162, 0.9921], ["S", 0.8916, 0.3193, 0.13], ["Mo", 0.3907, 0.9862, 0.0618], ["S", 0.0574, 0.6514, 0.9919], ["S", 0.0559, 0.6477, 0.1283], ["Mo", 0.2235, 0.151, 0.0616], ["S", 0.8909, 0.8181, 0.9931], ["S", 0.8923, 0.8178, 0.1303], ["Mo", 0.3906, 0.4846, 0.0619], ["S", 0.0571, 0.1509, 0.9928], ["S", 0.0578, 0.1526, 0.1304], ["Mo", 0.5586, 0.819, 0.063], ["S", 0.2249, 0.4843, 0.9925], ["S", 0.2234, 0.485, 0.1298], ["Mo", 0.5566, 0.3176, 0.0611], ["S", 0.2238, 0.9849, 0.993], ["S", 0.2237, 0.9851, 0.1302], ["Mo", 0.7243, 0.6511, 0.062], ["S", 0.3888, 0.3172, 0.993], ["S", 0.3906, 0.3176, 0.1304], ["Mo", 0.8918, 0.9852, 0.0621], ["S", 0.5578, 0.6527, 0.9949], ["S", 0.5578, 0.6504, 0.131], ["Mo", 0.7245, 0.1521, 0.062], ["S", 0.3938, 0.8215, 0.9937], ["S", 0.3891, 0.8177, 0.1303], ["Mo", 0.8904, 0.4834, 0.0601], ["S", 0.5578, 0.1514, 0.993], ["S", 0.5575, 0.1524, 0.1304], ["Mo", 0.0581, 0.8175, 0.0614], ["S", 0.7229, 0.4848, 0.9926], ["S", 0.724, 0.4827, 0.1292], ["Mo", 0.0573, 0.3181, 0.061], ["S", 0.7253, 0.9855, 0.994], ["S", 0.7258, 0.9864, 0.1308], ["O", 0.1615, 0.7623, 0.6447], ["N", 0.568, 0.8091, 0.8676], ["N", 0.0049, 0.7569, 0.4603], ["Hf", 0.2989, 0.1777, 0.3666], ["Hf", 0.8934, 0.1113, 0.6937], ["N", 0.0131, 0.3318, 0.539], ["O", 0.3283, 0.5274, 0.8012], ["Hf", 0.9215, 0.5625, 0.4156], ["N", 0.41, 0.2067, 0.597], ["O", 0.6468, 0.5498, 0.5906], ["N", 0.3463, 0.555, 0.5504], ["Hf", 0.0133, 0.8726, 0.3882], ["O", 0.2697, 0.2262, 0.7753], ["N", 0.4113, 0.1218, 0.4282], ["O", 0.1089, 0.7941, 0.2347], ["N", 0.0477, 0.338, 0.8519], ["Al", 0.1798, 0.8135, 0.4871], ["Hf", 0.1848, 0.7704, 0.3055], ["Hf", 0.359, 0.6771, 0.4697], ["Hf", 0.5407, 0.6141, 0.8143], ["O", 0.4777, 0.1846, 0.7578], ["O", 0.8659, 0.5157, 0.5882], ["Hf", 0.4574, 0.7125, 0.3253], ["O", 0.5477, 0.3524, 0.4963], ["Hf", 0.3002, 0.6957, 0.6047], ["O", 0.7234, 0.161, 0.8008], ["O", 0.844, 0.6916, 0.6769], ["N", 0.7138, 0.2155, 0.5733], ["O", 0.1367, 0.4811, 0.6365], ["N", 0.9754, 0.6949, 0.3377], ["Hf", 0.2798, 0.0423, 0.7951], ["O", 0.211, 0.6971, 0.5293], ["Al", 0.9441, 0.7645, 0.2628], ["Hf", 0.1885, 0.3538, 0.5787], ["O", 0.3049, 0.8191, 0.4359], ["Hf", 0.9634, 0.0935, 0.3358], ["O", 0.4069, 0.8755, 0.3137], ["O", 0.3612, 0.0134, 0.8686], ["O", 0.7139, 0.5451, 0.4092], ["O", 0.781, 0.4154, 0.771], ["Hf", 0.0913, 0.1905, 0.8148], ["O", 0.8351, 0.1414, 0.2965], ["O", 0.0346, 0.9046, 0.5948], ["Hf", 0.8709, 0.7006, 0.5926], ["O", 0.2661, 0.0581, 0.6932], ["O", 0.0895, 0.539, 0.419], ["O", 0.5316, 0.8393, 0.5202], ["Hf", 0.4959, 0.4923, 0.4107], ["O", 0.5353, 0.5028, 0.8814], ["Hf", 0.1546, 0.4436, 0.3629], ["N", 0.592, 0.8062, 0.2577], ["O", 0.5623, 0.6498, 0.4739], ["Hf", 0.5117, 0.8466, 0.7127], ["Hf", 0.6208, 0.3457, 0.5775], ["Hf", 0.2366, 0.4702, 0.7175], ["N", 0.0961, 0.8492, 0.7719], ["Hf", 0.3403, 0.184, 0.5027], ["O", 0.0426, 0.1746, 0.6319], ["O", 0.6469, 0.0418, 0.6852], ["N", 0.8655, 0.2886, 0.6924], ["O", 0.0676, 0.2876, 0.7397], ["Hf", 0.2577, 0.9758, 0.6148], ["O", 0.2246, 0.9558, 0.3477], ["Hf", 0.6371, 0.0009, 0.5839], ["Hf", 0.9381, 0.3618, 0.7814], ["O", 0.8398, 0.9051, 0.3933], ["N", 0.5038, 0.3404, 0.3479], ["Al", 0.1829, 0.5233, 0.8413], ["N", 0.1696, 0.2682, 0.3192], ["O", 0.0979, 0.0255, 0.8533], ["O", 0.8052, 0.3912, 0.4702], ["Hf", 0.4594, 0.9791, 0.3908], ["Hf", 0.1783, 0.7435, 0.7333], ["O", 0.6243, 0.3584, 0.6734], ["Hf", 0.9429, 0.8681, 0.8057], ["N", 0.105, 0.5509, 0.769], ["N", 0.3755, 0.8772, 0.7701], ["Hf", 0.3948, 0.857, 0.8582], ["O", 0.5348, 0.8297, 0.4039], ["N", 0.6663, 0.1342, 0.4061], ["O", 0.2418, 0.6777, 0.8797], ["O", 0.5695, 0.6107, 0.3358], ["Hf", 0.9553, 0.0289, 0.5636], ["O", 0.7965, 0.9824, 0.6233], ["O", 0.1587, 0.177, 0.534], ["Hf", 0.7039, 0.8654, 0.4579], ["Hf", 0.4003, 0.2704, 0.6928], ["O", 0.9568, 0.2591, 0.3963], ["N", 0.8014, 0.0406, 0.5087], ["Al", 0.8002, 0.2339, 0.3484], ["N", 0.3422, 0.5519, 0.3994], ["O", 0.2539, 0.975, 0.5243], ["O", 0.3235, 0.3084, 0.4374], ["O", 0.2295, 0.6012, 0.3032], ["O", 0.6068, 0.7763, 0.7558], ["N", 0.7905, 0.394, 0.346], ["O", 0.1015, 0.0795, 0.4043], ["O", 0.3242, 0.6745, 0.6947], ["O", 0.7787, 0.628, 0.2463], ["O", 0.3107, 0.3829, 0.6605], ["O", 0.7608, 0.6721, 0.8032], ["Hf", 0.6206, 0.2982, 0.4174], ["N", 0.9795, 0.9414, 0.2873], ["Hf", 0.6576, 0.2171, 0.7238], ["O", 0.4171, 0.9228, 0.6121], ["Hf", 0.8603, 0.2399, 0.4784], ["O", 0.5247, 0.4827, 0.7433], ["Hf", 0.6998, 0.5113, 0.3177], ["Hf", 0.5616, 0.6614, 0.5647], ["O", 0.53, 0.7718, 0.6279], ["N", 0.9248, 0.0239, 0.7684], ["O", 0.7854, 0.8021, 0.5405], ["Hf", 0.9185, 0.3735, 0.608], ["Hf", 0.7263, 0.5436, 0.7332], ["H", 0.0713, 0.001, 0.2645], ["H", 0.6651, 0.7809, 0.2453], ["H", 0.2, 0.3014, 0.2769], ["H", 0.6149, 0.8994, 0.2397], ["H", 0.6863, 0.1752, 0.837], ["H", 0.5958, 0.4851, 0.9058], ["H", 0.6592, 0.8902, 0.8513], ["H", 0.5862, 0.8004, 0.9109]]}, "definitions": "The barrier for holes is the channel's valence edge less the insulator's, and that for electrons is the insulator's conduction edge less the channel's. By our own rule, the glass's valence edge passes over one filled level for every 20 anions, which in oxides usually puts it 0.2 to 0.7 eV under the highest, and with nitrogen can put it further. Its conduction edge passes over up to as many empty levels that are spread over fewer than ten atoms.", "run_times": ["r²SCAN and HSE06 on the channel in our DFT code, 2 runs (3 to 12 atoms): 8 to 30 s each on 16 vCPUs (AMD EPYC, Intel Xeon).", "melt, quench and vibrations of the glass with PET-MAD, 6 runs (105 atoms): 884 to 3,028 s each on 4 vCPUs (AMD EPYC, Intel Xeon).", "r²SCAN relaxation of the glass in our DFT code, 6 runs (105 atoms): 165 to 512 s each on 16 vCPUs (AMD EPYC, Intel Xeon).", "levels of the glass in our DFT code, once with HSE06 and twice with dielectric-dependent PBE0, 6 runs (105 atoms): 536 to 952 s each on 16 vCPUs (AMD EPYC, Intel Xeon).", "melt and quench of the film with PET-MAD, 16 runs (122 atoms): 1,009 to 1,799 s each on 4 vCPUs (AMD EPYC, Intel Xeon).", "relaxation of the sheet on the film with PET-MAD and D3, 16 runs (158 atoms): 444 to 797 s each on 4 vCPUs (AMD EPYC).", "r²SCAN+rVV10 relaxation of the stack in our DFT code, 16 runs (158 atoms): 113 to 190 s each on 16 vCPUs (AMD EPYC, Intel Xeon)."]}